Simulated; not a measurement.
{"formula": "LaSc2Ag", "space_group": "P4mm", "property": "orbital make-up of the electronic states", "method": {"name": "r²SCAN, with Löwdin's projections of the states", "program": "our DFT code", "known_error": "In our tests on 61 crystals, our DFT code and VASP agreed within 0.05 eV on a centre and 1 point on a share nine times in ten, but another choice of orbitals often changes a share by 10 to 60% of itself, and typically moves a centre by 0.1 eV, or by 0.3 for an early metal's d and 0.7 for a metal's p."}, "notes": ["Our DFT code projects the states on free atoms' orbitals, made orthogonal by Löwdin's method, and our own script averages over energy, so counts and shares are approximate.", "A shell's centre is the mean energy of the middle 80% of its filled states, over all its element's atoms, and its marks are the means around their 10% and 90% points. Its count includes its share of the bonds, so a formally empty shell has one too.", "Energies are from the Fermi level, and states are counted down to −12 eV, or −17 for La 5d and Sc 3d. A shell may have gaps between its marks, so its centre is a mean and needn't be a level. Weight in a distant band can pull a mark far out, and the centre too.", "Densities of states are of both spins, and are converged to about 5%, except beside narrow peaks and in dips. Those at the Fermi level are averaged over about 0.1 eV, so beside a steep edge they take in its tail.", "The rest of the states lies in shells that aren't named, such as most elements' outer s, or in no orbital, as between the atoms. Most metals' empty p shells aren't projected on, so their neighbours' counts and shares take in part of that weight.", "The d shells of La and Sc are wide enough to take in part of the neighbours' states, so their weight in the filled states and at the Fermi level can be too high.", "The f shell of La is empty in the free atom, so its count is mixed in from other states, and its weight in the filled states and at the Fermi level depends much on the projection.", "The remaining notes are on the crystal's structure and ground state.", "r²SCAN can give a metal moments that are too large, or that the real one lacks, and can choose the wrong order."], "caution": "The crystal's structure or ground state is in some doubt; see the notes after the results.", "structure": {"cell": {"a": 3.453, "c": 8.685}, "sites": [["La", "1a", 0, 0, 0], ["Sc", "1a", 0, 0, 0.4437], ["Sc", "1b", 0.5, 0.5, 0.6861], ["Ag", "1b", 0.5, 0.5, 0.2675]], "relaxed_in": "r²SCAN", "starting_structure": "a calculated one from the Alexandria database"}, "values": {"filled_shells": {"La 5d": {"electrons_per_atom": 2.5, "centre_eV": -1.07, "lower_mark_eV": -3.4, "upper_mark_eV": -0.2}, "La 4f": {"electrons_per_atom": 0.1, "centre_eV": -0.77, "lower_mark_eV": -3.6, "upper_mark_eV": -0.1}, "Sc 3d": {"electrons_per_atom": 1.8, "centre_eV": -0.95, "lower_mark_eV": -3.2, "upper_mark_eV": -0.2}, "Ag 4d": {"electrons_per_atom": 9.7, "centre_eV": -5.19, "lower_mark_eV": -5.5, "upper_mark_eV": -4.8}}, "states_at_the_fermi_level_per_eV_per_atom": 0.72, "mean_states_per_eV_per_atom_in_ranges_from_the_fermi_level": {"−1.5 to 0 eV": 0.98, "−0.3 to 0 eV": 0.93, "0 to 0.3 eV": 0.87, "0 to 1.5 eV": 1.35}, "shares_at_the_fermi_level_percent": {"La 5d": 40, "Sc 3d": 38, "La 4f": 4, "Ag 4d": 2, "the rest": 16}, "states_at_the_fermi_level_per_eV_per_atom_of_its_element": {"La 5d": 1.16, "La 4f": 0.11, "Sc 3d": 0.55, "Ag 4d": 0.048}}, "ground_state": {"method": "r²SCAN", "program": "our DFT code", "energy_above_hull_meV_per_atom": 58, "magnetic_order": "ferromagnetic", "kind_of_order_is_decided_in_this_method": false}, "notes_on_the_results": {"notes": ["Within 1.5 eV of the Fermi level the density of states, per eV and atom and averaged over about 0.1 eV, is highest (1.78) at +1.40 eV. Within 1.5 eV of the Fermi level it is lowest (0.49) at −1.40 eV.", "The remaining notes are on the crystal's structure and ground state.", "The magnetic order is undecided, since the lowest states are too close to rank with confidence."]}, "run_times": {"this_property": ["Our DFT code, r²SCAN single point with density of states (4 atoms, 400 k-points, 2,888-point k-mesh for the density of states, spin-polarised): 2.6 min on 4 vCPUs (Intel Xeon)."]}}